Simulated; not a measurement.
{"material": "amorphous SiO₂/largely crystalline HfO₂ with an oxide layer of 75% Li and 25% Ca", "family": "dipole layers between amorphous silica and largely crystalline hafnia", "design": {"dopant": "Li", "codopant": "Ca", "share": 25}, "added_cations_1e14_per_cm2": {"Ca": 1.81, "Li": 5.44}, "method": "Learned potentials made this structure. NEP89 quenched the two films, and PET-MAD relaxed them, and then, with every mass set to 25 u, melted the middle of the stack at 5000 K, held it at 3200 K for 4.5 ps, cooled it to 1400 K in 9 ps and then to 100 K, and relaxed it. r²SCAN at 500 eV (PAW, Γ point, dipole correction) then relaxed it for up to 12 steps, towards 0.12 eV/Å. Atoms tagged 0 stayed where the potentials put them, and those tagged 2 moved as one body. The undoped stacks' and crystalline oxides' values were calculated beforehand in the DFT code, with the same PAW files. A threshold shift is the vacuum step of a blank, which is the same stack with a layer of HfO₂, less this stack's.", "check_against_measurements": "This method missed its check: for six elements, differences between mean shifts were 0.32 V off, where 0.25 was allowed and predicting no change gives 0.44. That supports a large change's direction, and not its size. The other quantities are unchecked. No measured shift was compared for Ca. No measured shift was compared for Li.", "limits": "There is no silicon channel, gate metal or fixed charge, and the layer was put at the interface by hand. The potentials have no explicit long-range electrostatics. PET-MAD's energies favour large dipoles more than r²SCAN's do, so it probably exaggerates differences between layers. The slab's free faces can set its gap. The melt's height is fixed by an assumed volume for each oxide, which the added thickness mostly repeats.", "note": "This is one small glass. Its step scatters from glass to glass by 0.6 to 1.2 V, depending on the layer, so only the mean of many is a prediction. A state's shares are as the DFT code divides it among the atoms, and another division would give other shares.", "zero_of_the_shifts": "The blank only adds HfO₂ to HfO₂, which should shift nothing, yet its vacuum step lies 0.26 ± 0.05 V from that of the stack with no layer, for an unknown cause. So the zero of these shifts is unsure by about that much, and those from the blank were mostly more negative than the measured ones.", "threshold_shift_of_all_cells_V": {"mean": -0.872, "standard_error": 0.086, "cells": 127, "mean_from_the_stack_with_no_layer": -0.613}, "r2SCAN": {"vacuum_step_hafnia_less_silica_eV": -1.532, "slab_gap_eV": 3.347, "highest_filled_state_shares": {"O": 0.93, "Si": 0.04, "Hf": 0.0, "Ca": 0.01, "Li": 0.02}, "lowest_empty_state_shares": {"O": 0.41, "Si": 0.0, "Hf": 0.56, "Ca": 0.0, "Li": 0.02}, "threshold_shift_V": -0.148, "largest_force_left_eV_per_angstrom": 0.111, "dopants": {"Ca": {"effective_coordination_number": 5.1, "oxygen_bond_angstrom": 2.389, "share_of_its_oxygens_on_Si": 0.7, "share_of_its_oxygens_on_Hf": 0.5}, "Li": {"effective_coordination_number": 3.0, "oxygen_bond_angstrom": 1.977, "share_of_its_oxygens_on_Si": 0.63, "share_of_its_oxygens_on_Hf": 0.58}}, "Si_O_Si_bridges": 39, "oxygens_on_one_Si": 18, "O_O_bonds": 0}, "structure_from_the_learned_potentials": {"cell_angstrom": [10.5, 10.5, 28.0], "elements": "O O Si O O Si O Si Si O O O Si O O O O O O O O O O Si O O O O O Si Si O Si Si O O O O Si O O O O Si Si O Si Si Si O O Si Si O Si O O O Si O O O Si O Si O O Si O O O Si O O Hf O O O Hf O Hf O O O O O O Hf O O Hf O O O O O Hf O Hf O Hf O Hf O Hf Hf O Hf Hf Hf O Hf O O Hf O O Hf O Hf O Hf O O O O O O O O Hf Hf O Hf O O O O Hf O Hf O O O Ca O Li Li O Ca Li Li O O Li Li O", "tags": "1011100100000111101111000110011001011110001000101000001011010010000110101212212112111221121111211222112222122221212121221122122111121112222112121111111111111", "positions_angstrom": [[6.762, 7.085, 11.24], [4.267, 9.809, 8.88], [0.811, 1.57, 12.845], [3.62, 1.06, 15.073], [9.925, 1.909, 13.485], [1.011, 0.326, 6.833], [6.202, 9.382, 6.96], [5.891, 4.041, 14.019], [4.406, 6.244, 7.302], [1.91, 1.123, 5.732], [3.037, 5.492, 7.692], [6.726, 3.792, 5.272], [10.164, 8.204, 6.72], [1.037, 6.296, 10.17], [0.984, 7.471, 15.335], [1.095, 10.443, 12.821], [8.986, 4.168, 10.838], [7.624, 4.59, 7.69], [2.389, 9.664, 10.65], [7.496, 2.164, 11.747], [2.069, 2.354, 13.522], [3.025, 4.025, 11.315], [8.337, 10.475, 7.95], [10.288, 6.881, 9.262], [7.386, 8.302, 8.999], [3.089, 1.546, 9.942], [8.266, 9.261, 11.581], [5.408, 3.419, 7.554], [9.9, 5.67, 8.256], [2.254, 9.439, 12.25], [6.991, 6.536, 12.749], [10.489, 1.35, 7.538], [3.357, 1.663, 6.258], [2.238, 2.822, 10.54], [8.288, 2.269, 6.619], [0.963, 2.179, 11.303], [1.6, 3.692, 9.294], [6.09, 9.538, 17.105], [7.87, 8.099, 10.572], [9.252, 4.658, 5.768], [2.946, 2.609, 7.539], [0.332, 9.541, 6.107], [3.648, 9.826, 13.032], [2.288, 4.052, 7.868], [7.985, 3.82, 6.3], [8.599, 2.178, 9.254], [7.934, 3.019, 10.508], [4.647, 9.438, 7.339], [2.879, 0.004, 9.381], [0.233, 6.815, 6.085], [1.908, 10.267, 8.057], [6.268, 4.406, 8.543], [8.918, 1.454, 7.857], [4.84, 5.424, 5.936], [3.33, 2.549, 14.469], [10.433, 8.205, 8.334], [1.717, 7.927, 12.398], [6.47, 3.752, 9.981], [7.622, 9.087, 7.614], [9.204, 7.171, 10.395], [4.16, 0.255, 6.486], [5.475, 5.844, 8.51], [4.312, 10.208, 14.479], [4.175, 7.852, 7.092], [10.364, 5.351, 6.724], [8.543, 8.26, 6.561], [1.026, 4.237, 6.866], [7.21, 6.229, 17.436], [5.5, 4.905, 15.276], [4.233, 2.712, 5.342], [6.149, 5.053, 12.758], [5.255, 3.833, 5.957], [4.677, 3.005, 13.6], [6.577, 0.721, 22.668], [6.994, 8.836, 15.315], [6.58, 4.22, 22.677], [1.326, 0.719, 22.668], [8.063, 0.358, 18.617], [2.622, 9.461, 22.299], [8.806, 8.065, 15.464], [10.138, 7.401, 16.845], [9.347, 2.468, 20.908], [6.306, 7.136, 16.404], [0.042, 3.964, 19.076], [7.203, 3.137, 14.38], [9.019, 7.72, 22.72], [6.625, 5.967, 20.716], [4.576, 4.268, 17.028], [8.214, 0.14, 15.81], [6.622, 9.47, 20.71], [9.88, 3.996, 17.291], [0.17, 0.752, 19.1], [2.805, 8.173, 18.249], [8.579, 5.546, 16.855], [6.626, 2.477, 20.714], [3.616, 6.216, 16.529], [6.899, 1.7, 15.712], [1.374, 5.965, 20.716], [2.624, 2.464, 22.302], [6.578, 7.722, 22.669], [7.106, 9.106, 18.74], [3.31, 6.074, 13.558], [7.874, 9.467, 22.294], [4.094, 9.463, 20.908], [10.46, 0.718, 21.194], [7.874, 2.466, 22.298], [8.062, 7.449, 18.237], [7.874, 5.967, 22.301], [2.623, 5.962, 22.303], [10.459, 7.717, 21.195], [3.767, 7.714, 22.726], [4.45, 7.982, 17.232], [3.772, 4.213, 22.728], [8.37, 2.54, 17.05], [5.208, 7.715, 21.198], [0.513, 2.29, 16.998], [4.096, 5.965, 20.915], [9.539, 0.741, 17.285], [1.326, 7.714, 22.671], [10.463, 4.218, 21.198], [0.265, 7.709, 18.884], [1.444, 9.53, 18.628], [9.019, 0.715, 22.719], [9.346, 9.469, 20.903], [6.158, 5.157, 18.038], [3.767, 0.709, 22.721], [1.376, 2.474, 20.715], [2.713, 0.63, 18.489], [3.194, 3.734, 18.399], [3.012, 3.73, 15.541], [2.063, 5.8, 15.133], [5.213, 4.217, 21.202], [5.937, 0.086, 14.511], [1.799, 2.348, 18.643], [5.504, 2.491, 16.81], [4.099, 2.467, 20.915], [1.372, 9.466, 20.712], [9.022, 4.216, 22.722], [5.208, 0.715, 21.196], [5.41, 7.952, 19.059], [2.056, 5.889, 11.988], [1.33, 4.217, 22.676], [0.117, 9.523, 17.051], [9.347, 5.968, 20.912], [9.09, 3.964, 13.021], [4.185, 8.894, 15.425], [4.862, 6.612, 14.574], [5.065, 3.823, 11.47], [8.484, 6.195, 13.181], [10.026, 7.791, 13.377], [1.872, 6.463, 18.94], [8.22, 0.535, 12.072], [0.658, 5.406, 16.691], [0.81, 5.349, 13.368], [10.317, 4.296, 9.66], [7.596, 2.176, 19.039], [6.346, 7.627, 13.794]]}, "structure_after_r2SCAN": {"cell_angstrom": [10.5, 10.5, 28.0], "elements": "O O Si O O Si O Si Si O O O Si O O O O O O O O O O Si O O O O O Si Si O Si Si O O O O Si O O O O Si Si O Si Si Si O O Si Si O Si O O O Si O O O Si O Si O O Si O O O Si O O Hf O O O Hf O Hf O O O O O O Hf O O Hf O O O O O Hf O Hf O Hf O Hf O Hf Hf O Hf Hf Hf O Hf O O Hf O O Hf O Hf O Hf O O O O O O O O Hf Hf O Hf O O O O Hf O Hf O O O Ca O Li Li O Ca Li Li O O Li Li O", "tags": "1011100100000111101111000110011001011110001000101000001011010010000110101212212112111221121111211222112222122221212121221122122111121112222112121111111111111", "positions_angstrom": [[6.671, 6.912, 11.135], [4.267, 9.809, 8.88], [0.582, 1.407, 12.66], [3.27, 0.844, 15.018], [9.692, 1.706, 13.317], [1.011, 0.326, 6.833], [6.202, 9.382, 6.96], [5.629, 3.84, 13.942], [4.406, 6.244, 7.302], [1.91, 1.123, 5.732], [3.037, 5.492, 7.692], [6.726, 3.792, 5.272], [10.164, 8.204, 6.72], [1.032, 6.26, 10.116], [0.64, 7.233, 15.241], [0.831, 10.283, 12.598], [8.897, 4.101, 10.89], [7.624, 4.59, 7.69], [2.301, 9.487, 10.555], [7.35, 2.044, 11.674], [1.851, 2.142, 13.354], [2.895, 3.896, 11.332], [8.337, 10.475, 7.95], [10.288, 6.881, 9.262], [7.386, 8.302, 8.999], [3.015, 1.458, 9.988], [8.131, 9.076, 11.685], [5.408, 3.419, 7.554], [9.9, 5.67, 8.256], [2.021, 9.267, 12.132], [6.756, 6.347, 12.662], [10.489, 1.35, 7.538], [3.357, 1.663, 6.258], [2.11, 2.727, 10.508], [8.288, 2.269, 6.619], [0.767, 2.081, 11.15], [1.553, 3.651, 9.264], [5.72, 9.262, 17.025], [7.79, 7.981, 10.568], [9.252, 4.658, 5.768], [2.946, 2.609, 7.539], [0.332, 9.541, 6.107], [3.377, 9.659, 12.952], [2.288, 4.052, 7.868], [7.985, 3.82, 6.3], [8.599, 2.178, 9.254], [7.86, 2.954, 10.506], [4.647, 9.438, 7.339], [2.85, -0.069, 9.386], [0.233, 6.815, 6.085], [1.908, 10.267, 8.057], [6.268, 4.406, 8.543], [8.918, 1.454, 7.857], [4.84, 5.424, 5.936], [3.058, 2.325, 14.364], [10.433, 8.205, 8.334], [1.467, 7.777, 12.346], [6.427, 3.714, 9.962], [7.622, 9.087, 7.614], [9.181, 7.13, 10.396], [4.16, 0.255, 6.486], [5.475, 5.844, 8.51], [3.97, 9.998, 14.425], [4.175, 7.852, 7.092], [10.364, 5.351, 6.724], [8.543, 8.26, 6.561], [1.026, 4.237, 6.866], [6.822, 5.962, 17.29], [5.179, 4.662, 15.204], [4.233, 2.712, 5.342], [5.894, 4.867, 12.683], [5.255, 3.833, 5.957], [4.446, 2.753, 13.546], [6.106, 0.42, 22.558], [6.645, 8.611, 15.219], [6.109, 3.92, 22.568], [0.855, 0.418, 22.559], [7.675, 0.061, 18.504], [2.15, 9.161, 22.19], [8.447, 7.838, 15.36], [9.761, 7.142, 16.712], [8.876, 2.168, 20.799], [5.931, 6.889, 16.264], [-0.402, 3.69, 18.962], [6.952, 2.954, 14.311], [8.548, 7.42, 22.611], [6.154, 5.667, 20.606], [4.204, 4.004, 16.937], [7.847, -0.098, 15.692], [6.151, 9.17, 20.601], [9.496, 3.727, 17.166], [-0.248, 0.475, 18.992], [2.382, 7.911, 18.112], [8.183, 5.27, 16.707], [6.155, 2.176, 20.604], [3.264, 5.94, 16.481], [6.552, 1.486, 15.593], [0.903, 5.664, 20.606], [2.153, 2.164, 22.192], [6.107, 7.421, 22.56], [6.71, 8.815, 18.655], [3.052, 5.941, 13.562], [7.402, 9.167, 22.185], [3.623, 9.163, 20.799], [9.989, 0.418, 21.085], [7.403, 2.166, 22.189], [7.656, 7.164, 18.126], [7.403, 5.667, 22.191], [2.152, 5.662, 22.194], [9.988, 7.417, 21.085], [3.296, 7.414, 22.616], [4.059, 7.727, 17.141], [3.301, 3.912, 22.618], [7.993, 2.267, 16.949], [4.737, 7.414, 21.088], [0.135, 2.025, 16.891], [3.625, 5.664, 20.806], [9.154, 0.47, 17.186], [0.855, 7.414, 22.561], [9.992, 3.917, 21.089], [-0.165, 7.433, 18.776], [1.032, 9.253, 18.532], [8.547, 0.414, 22.61], [8.874, 9.168, 20.793], [5.774, 4.904, 17.925], [3.295, 0.409, 22.612], [0.905, 2.174, 20.605], [2.311, 0.356, 18.45], [2.814, 3.436, 18.301], [2.69, 3.499, 15.422], [1.738, 5.575, 15.062], [4.742, 3.916, 21.093], [5.586, -0.133, 14.438], [1.395, 2.066, 18.551], [5.154, 2.236, 16.705], [3.628, 2.167, 20.805], [0.901, 9.165, 20.602], [8.551, 3.915, 22.612], [4.737, 0.414, 21.086], [4.996, 7.661, 18.953], [1.887, 5.738, 11.962], [0.858, 3.917, 22.567], [-0.266, 9.257, 16.941], [8.875, 5.667, 20.802], [8.925, 3.831, 13.058], [3.816, 8.678, 15.348], [4.608, 6.391, 14.53], [4.927, 3.594, 11.36], [8.234, 6.022, 13.151], [9.732, 7.711, 13.241], [1.392, 6.176, 18.819], [8.116, 0.433, 12.11], [0.278, 5.136, 16.558], [0.6, 5.11, 13.267], [10.203, 4.217, 9.641], [7.16, 1.889, 18.917], [6.034, 7.425, 13.661]]}, "run_times": ["melt and quench of 2 cells with the learned potential PET-MAD, 64 runs (157 atoms): 1,968 to 5,883 s each on 4 vCPUs (AMD EPYC, Intel Xeon).", "r²SCAN relaxation, 127 runs (157 atoms): 94 to 970 s each on 16 vCPUs (AMD EPYC, Intel Xeon).", "HSE06 single point, 4 runs (157 atoms): 369 to 795 s each on 16 vCPUs (AMD EPYC, Intel Xeon)."]}